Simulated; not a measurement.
{"formula": "Na3EuBr6", "space_group": "R3", "property": "Bader charges", "method": {"name": "r²SCAN+rVV10, with Bader's analysis of the density", "program": "our DFT code", "known_error": "In our tests on over 100 crystals, our DFT code's and VASP's mean charges of an element differed by 0.01 e in the median, and by about 0.3 e at most, in perchlorates, where our DFT code's match a calculation with all the electrons."}, "notes": ["A Bader charge is not an oxidation state: in a salt it's usually smaller, and in an alloy it also counts how the atoms share the space.", "Our own script averages the atoms' charges, and gives any maximum of the density on a bond between two like atoms of a non-metal or metalloid to those atoms.", "The remaining notes are on the crystal's structure and ground state.", "r²SCAN puts Eu's filled 4f levels too high, which narrows the gap of a compound of divalent Eu or closes it, and its volume can be 5% too small. It also binds trivalent Eu too weakly, by about 0.6 eV for each Eu atom beyond its usual error, in our test against measurement.", "Beside the open 4f shell of trivalent Ce, Eu or Yb, the gap in r²SCAN+rVV10 usually opens at the 4f levels, and was 4 to 8 times too narrow in our tests on five oxides.", "r²SCAN+rVV10 can choose the wrong magnetic order, or give one to a crystal that really has none."], "caution": "The crystal's structure or ground state is in some doubt; see the notes after the results.", "structure": {"cell": {"a": 7.282, "c": 19.964}, "sites": [["Na", "3a", 0, 0, 0], ["Na", "3a", 0, 0, 0.1934], ["Na", "3a", 0, 0, 0.494], ["Eu", "3a", 0, 0, 0.687], ["Br", "9b", 0.002, 0.6947, 0.5959], ["Br", "9b", 0.0275, 0.3449, 0.7627]], "relaxed_in": "r²SCAN+rVV10", "starting_structure": "a guess, made by putting other elements into another crystal's structure, and relaxing or resizing it with learned potentials"}, "values": {"mean_charges_e": {"Na": 0.88, "Eu": 1.88, "Br": -0.75}, "mean_basin_volumes_Å3": {"Na": 9.6, "Eu": 18.2, "Br": 42.5}}, "ground_state": {"method": "r²SCAN+rVV10", "program": "our DFT code", "energy_above_hull_meV_per_atom": 49, "magnetic_order": "ferromagnetic", "kind_of_order_is_decided_in_this_method": false}, "notes_on_the_results": {"notes": ["The remaining notes are on the crystal's structure and ground state.", "Its Eu has a moment of about 6 μB, which marks it as trivalent, or nearly so. The real trivalent ion has no moment in its ground state, since its orbital moment, which is left out here, cancels its spin. r²SCAN+rVV10 also puts its one empty majority-spin 4f level at or just above the Fermi level, which closes any real gap or makes it far too narrow.", "The magnetic order is undecided, since the lowest states are too close to rank with confidence. The spins lie 7.2 Å or more apart and hardly couple, so they would be paramagnetic at all but the lowest temperatures.", "A distortion to a lower symmetry strains the crystal by up to 1.5% and shifts atoms by up to 0.05 Å, which is averaged out in the structure that is given."]}, "run_times": {"this_property": ["Our DFT code, r²SCAN+rVV10 single point with Bader charges (10 atoms, 150 k-points, spin-polarised): 1.9 min on 16 vCPUs (Intel Xeon)."]}}